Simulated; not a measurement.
{"series": "The resistance of grain boundaries in MoP (WC type): twins by 180° on planes through [1-100]", "what_changes": "twice the plane's angle to (0001). A member keeps its usual name, which may be another description of the same boundary.", "about": "These values are gathered from the members' own records, and the series may have further members that aren't given here. A pair of members is compared in the methods that have both. The methods disagree on it if two put it in opposite orders, each by more than any stated margin, and it's otherwise too close to tell if one is within that margin. Signs are counted likewise. A percentage is null where the mean size is within the margin. Agreement between methods doesn't show that they're right.", "quantities": [{"quantity": "the specific resistance at 300 K, in fΩ m²", "methods_and_checks": ["Landauer transmission from plane-wave DFT, in r²SCAN, PBEsol and LAK (the meta-GGA of Lebeda, Aschebrock and Kümmel), across one flat, ordered boundary that r²SCAN relaxed from potentials' proposals. The resistance leaves out the perfect crystals' ballistic one. We found no usable measurement of the resistance of a boundary or fault in such a compound. On elemental metals' clean boundaries this method missed its lab check, as in earlier studies, since real polycrystals resisted up to several times as much."], "members": [{"member": "(11-26) twin boundary, at 37°", "r²SCAN": 1.69, "PBEsol": 1.61, "LAK": 1.78}, {"member": "(11-25) twin boundary, at 43°", "note": "In the transmission's longer slab r²SCAN leaves a force of 0.11 eV/Å on a relaxed atom.", "r²SCAN": 1.84, "PBEsol": 1.78, "LAK": 1.89}, {"member": "(11-24) twin boundary, at 53°", "r²SCAN": 1.44, "PBEsol": 1.39, "LAK": 1.5}, {"member": "(11-23) twin boundary, at 67°", "r²SCAN": 1.65, "PBEsol": 1.58, "LAK": 1.72}, {"member": "(22-45) twin boundary, at 77°", "r²SCAN": 1.95, "PBEsol": 1.88, "LAK": 2.0}, {"member": "(11-22) twin boundary, at 89°", "r²SCAN": 2.08, "PBEsol": 2.0, "LAK": 2.17}, {"member": "(22-43) twin boundary, at 106°", "r²SCAN": 2.23, "PBEsol": 2.21, "LAK": 2.25}, {"member": "(11-21) twin boundary, at 126°", "r²SCAN": 1.11, "PBEsol": 1.07, "LAK": 1.13}, {"member": "(33-62) twin boundary, at 143°", "r²SCAN": 3.29, "PBEsol": 3.13, "LAK": 3.47}, {"member": "(22-41) twin boundary, at 152°", "r²SCAN": 3.59, "PBEsol": 3.29, "LAK": 3.86}, {"member": "(33-61) twin boundary, at 161°", "r²SCAN": 2.61, "PBEsol": 2.43, "LAK": 2.77}, {"member": "(11-20) twin boundary, at 180°", "r²SCAN": 6.47, "PBEsol": 5.82, "LAK": 7.21}], "agreement": {"margin": 0.02, "all methods": {"on_each_member's_sign": {"agree": 12, "disagree": 0}, "on_each_pair's_order": {"agree": 66, "disagree": 0}}, "PBEsol against r²SCAN": {"on_each_member's_sign": {"agree": 12, "disagree": 0}, "on_each_pair's_order": {"agree": 66, "disagree": 0}, "mean_difference": -0.147, "mean_absolute_difference_as_percent_of_the_mean_size": 5.9, "mean_absolute_difference_in_changes_between_members_as_percent_of_their_mean_size": 11.2}, "LAK against r²SCAN": {"on_each_member's_sign": {"agree": 12, "disagree": 0}, "on_each_pair's_order": {"agree": 66, "disagree": 0}, "mean_difference": 0.15, "mean_absolute_difference_as_percent_of_the_mean_size": 6.0, "mean_absolute_difference_in_changes_between_members_as_percent_of_their_mean_size": 12.3}}}]}